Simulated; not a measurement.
{"formula": "LaCuOSe", "space_group": "P4/nmm", "property": "relaxed structure and ground state", "method": {"name": "PBE+D3", "program": "dft", "in_general": "The crystal is relaxed with density functional theory in a plane-wave PAW code, using PBE+D3, with spin. That is PBE, a GGA functional, with the D3(BJ) correction for dispersion forces. DFT starts from a learned potential's guess (PET-MAD or PET-OMat) where that lies near the starting structure, and from the starting structure too where the guess goes far. A few collinear magnetic orders are tried wherever a moment survives, and the relaxation keeps the starting symmetry unless such an order lowers it. All this is at 0 K, for perfectly ordered crystals, without zero-point energy, spin–orbit coupling or a Hubbard U."}, "structure": {"origin_choice": 2, "cell": {"a": 4.034, "c": 8.646}, "sites": [["La", "2c", 0.25, 0.25, 0.3567], ["Cu", "2a", 0.75, 0.25, 0], ["O", "2b", 0.75, 0.25, 0.5], ["Se", "2c", 0.25, 0.25, 0.8301]], "relaxed_in": "PBE+D3", "starting_structure": "a measured one from the Crystallography Open Database", "before_relaxation": {"space_group": "P4/nmm", "origin_choice": 2, "cell": {"a": 4.067, "c": 8.798}, "sites": [["La", "2c", 0.25, 0.25, 0.3602], ["Cu", "2a", 0.75, 0.25, 0], ["O", "2b", 0.75, 0.25, 0.5], ["Se", "2c", 0.25, 0.25, 0.8302]]}}, "values": {"volume_Å3_per_atom": 17.59, "density_g_per_cm3": 7.02, "formation_energy_eV_per_atom": -2.038, "band_gap_eV": 1.49, "least_direct_gap_eV": 1.49, "magnetic_order": "none"}, "measured": ["Measured at an unlisted temperature: a = 4.067 Å and c = 8.798 Å (Ueda and Hosono, Thin Solid Films 411, 115, 2002; COD 1532344). The relaxed volume is 3.3% smaller. In the measured cell, the relaxed fractional coordinates put every atom within 0.04 Å of its measured place."], "notes_on_the_results": {"notes": ["Relaxed LaCuOSe: space group P4/nmm, 8 atoms in the primitive cell, 17.59 Å³ per atom, 7.02 g/cm³", "Neighbours: La has 4 O at 2.37 Å and 4 Se at 3.28 Å [1 more Se at 4.09 Å]. Cu has 4 Se at 2.50 Å and 4 Cu at 2.85 Å [CuSe₄ tetrahedron]. O has 4 La at 2.37 Å. Se has 4 Cu at 2.50 Å and 4 La at 3.28 Å. The shortest La–Cu distance is 3.68 Å and La–La 3.78 Å.", "Formation energy: −2.038 eV per atom, from double hcp La (space group P6_3/mmc), fcc Cu (space group Fm-3m), O₂ molecules and trigonal Se (space group P3_121).", "Magnetism: no moments survive from a start with parallel spins.", "Band gap (PBE+D3): 1.49 eV, direct, at Γ."]}, "run_times": {"this_calculation": ["PBE+D3 single point, 2 runs (8 atoms): 6 s (64 k-points, spin-polarised) and 7 s (294 k-points) on 4 vCPUs (AMD EPYC).", "PBE+D3 relaxation (8 atoms, 64 k-points, 6 steps): 7 s on 4 vCPUs (AMD EPYC).", "PBE+D3 single point with band energies, 2 runs (8 atoms, 64 k-points): 4 s (bands at 3 k-points) and 7 s (bands at 63 k-points) on 4 vCPUs (AMD EPYC).", "s-dftd3, D3 dispersion energies at several volumes (8 atoms): 1 s on 4 vCPUs (AMD EPYC).", "Together these used 2.1 vCPU-minutes."]}}